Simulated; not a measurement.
{"material": "amorphous Ta₇₈Ni₂₂", "nominal_atomic_percent": {"Ni": 22.0, "Ta": 78.0}, "how_its_cells_were_made": "The learned potential PET-MAD-S 1.6 cooled 6 melts of about 100 atoms (starting temperature 2500 to 2900 K) at 20 to 23 K/ps, with its pressure corrected to DFT's, to 45% of their starting temperature, and then to 300 K in a few ps. VASP, in r²SCAN at one k-point, without spin, then relaxed each glass's atoms and volume at 0 K. So fast a quench leaves more disorder than a real glass has, and the composition may really crystallise or unmix.", "cell": "Number 1 of 6. One cell's values scatter about the glass's.", "atoms_in_the_cell": {"Ni": 22, "Ta": 78}, "structure": {"method": "A learned potential's quench, relaxed in r²SCAN by VASP.", "cubic_cell_side_angstrom": 11.867, "positions_angstrom": {"Ni": [[11.17, 9.78, 2.37], [3.21, 1.2, 8.17], [0.79, 2.46, 1.54], [3.32, 6.34, 10.63], [4.11, 5.31, 6.19], [1.65, 7.11, 0.88], [9.38, 4.35, 2.63], [3.52, 3.74, 4.5], [7.78, 0.72, 8.36], [3.42, 8.89, 4.93], [1.55, 8.32, 10.16], [6.42, 9.3, 10.39], [7.1, 5.1, 3.39], [5.8, 0.93, 6.82], [3.16, 11.2, 3.9], [4.0, 6.34, 1.33], [4.65, 3.15, 7.01], [7.91, 0.49, 0.84], [9.38, 6.3, 1.43], [2.04, 9.43, 2.45], [2.71, 7.34, 3.11], [7.25, 11.64, 10.52]], "Ta": [[4.77, 11.27, 10.38], [5.09, 4.18, 11.11], [3.62, 10.67, 7.04], [9.46, 5.3, 7.31], [11.47, 7.16, 6.1], [5.53, 1.52, 0.39], [1.99, 4.84, 2.99], [10.63, 11.77, 4.74], [4.13, 8.53, 9.11], [0.97, 11.79, 2.79], [7.39, 4.91, 9.48], [4.92, 5.5, 8.52], [5.58, 0.56, 2.93], [10.82, 2.48, 3.27], [5.14, 3.9, 2.02], [1.58, 8.87, 7.55], [2.95, 1.68, 11.0], [5.35, 2.07, 9.19], [7.4, 3.02, 7.34], [6.84, 5.65, 6.16], [5.71, 6.86, 10.98], [5.61, 10.72, 5.04], [3.18, 1.94, 2.36], [9.2, 6.4, 4.22], [7.97, 10.99, 3.24], [11.62, 4.78, 4.78], [2.09, 3.33, 6.61], [10.87, 9.73, 6.93], [10.23, 0.24, 1.72], [8.72, 7.88, 6.67], [2.15, 6.56, 5.33], [4.92, 7.88, 6.54], [10.01, 5.24, 10.59], [4.64, 9.18, 2.78], [10.84, 7.54, 8.93], [7.66, 2.38, 10.67], [9.85, 2.79, 0.51], [8.74, 3.76, 5.0], [0.99, 9.51, 4.78], [4.8, 6.17, 3.96], [2.57, 4.35, 0.43], [8.79, 9.96, 9.04], [0.03, 7.27, 3.04], [8.18, 10.5, 6.18], [5.89, 3.12, 4.71], [9.85, 0.67, 10.47], [7.75, 2.44, 2.52], [6.43, 7.1, 1.75], [2.68, 3.85, 9.35], [8.32, 7.57, 11.18], [0.67, 1.57, 8.83], [8.83, 8.54, 2.02], [9.47, 10.18, 11.75], [1.28, 2.01, 4.49], [0.11, 4.63, 8.17], [7.98, 1.16, 5.17], [0.86, 5.94, 10.58], [7.61, 4.75, 0.6], [6.15, 10.54, 8.05], [6.43, 10.24, 0.82], [6.92, 7.56, 8.58], [10.99, 7.72, 0.03], [2.27, 6.36, 8.13], [0.52, 0.55, 11.74], [0.26, 3.25, 10.89], [0.93, 9.77, 0.36], [6.98, 8.22, 4.3], [11.6, 10.42, 9.57], [9.82, 2.95, 8.91], [11.06, 2.49, 6.31], [11.6, 5.0, 1.29], [1.1, 11.84, 6.59], [9.93, 9.03, 4.44], [2.3, 10.98, 9.73], [3.42, 11.34, 1.01], [3.79, 1.22, 5.42], [3.76, 8.75, 0.07], [10.08, 0.35, 7.62]]}}, "density": {"method": "The volume that VASP's r²SCAN gave after the learned potential's quench.", "known_error": "Against 31 measured amorphous metals it was 3% high on average, and its root-mean-square error in a change was 9%.", "g_per_cm3": 15.3}, "resistivity": {"method": "Calculated by the Kubo–Greenwood formula, in r²SCAN without spin, by our plane-wave PAW DFT code, at 500 eV on a shifted 3×3×3 mesh. The formula's delta function is broadened to a half-width of 0.1 eV at 1/e of its height. The conductivity is averaged over the axes. The structure is VASP's relaxed one, with no thermal motion, so the temperature enters only by the Fermi function. Spin–orbit coupling, localisation beyond the cell, and a real sample's impurities, voids and surfaces are left out.", "known_error": "It narrowly missed our bar on 93 measured amorphous metals with under 40% of Mn, Fe and Co. It was about 10% low on average, and the root-mean-square error of the logarithm was 26% (32% among films), against 53% for one constant. By a split made afterwards, the 71 that are based on transition metals give 21% against 28%, with 83% of clearly different pairs in the right order, where our bar is 85%. All ten that measure over 300 µΩ cm came out at 0.4 to 0.7 of that. Only one of the 93 held nitrogen, and none was a boride or phosphide of an early transition metal.", "cautions": ["Some of these results are doubtful; see the notes after them."], "at_300_k_microohm_cm": 144.0, "at_other_broadenings_microohm_cm": {"0.05 eV": 143.0, "0.2 eV": 141.0, "0.4 eV": 138.0}, "notes_on_the_results": {"cautions": ["In this cell, Bragg reflections are stronger than in most of our glasses, and such partial order can lower the resistivity.", "Among the checked alloys that were calculated at 100 to 200 µΩ cm, one constant did as well as this method (22%), so a small difference from another such alloy may not be real."]}}, "density_of_states": {"method": "Our sums over the same levels, in r²SCAN without spin, by our plane-wave PAW DFT code, each broadened by exp(−x²/s²) with s = 0.15 eV, and counting both spins.", "known_error": "It wasn't checked against measurements. A measured Sommerfeld coefficient is larger than the bare one, by the electrons' coupling to vibrations and spins.", "at_the_fermi_level_per_ev_and_atom": 0.88}, "run_times": ["r²SCAN ground state and Kubo–Greenwood sums in our DFT code (100 atoms): 371 s on 16 vCPUs (AMD EPYC)."]}